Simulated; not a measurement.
{"formula": "TiNbC", "space_group": "R-3m", "property": "plasma frequency and Fermi velocity", "method": {"name": "r²SCAN", "program": "The DFT code and BoltzTraP2 26.3.1", "known_error": "In our tests on 28 metals, its plasma frequencies missed the measured ones by 13% in the median and were mostly too high, most of all in the magnets Fe and FeSn, at 1.7 and 2.6 times the measured."}, "notes": ["BoltzTraP2 interpolated the bands from 765 irreducible k-points. The sums over the Fermi surface are at 300 K, without spin–orbit coupling. The plasma frequency is Drude's, unscreened. All electrons are taken to have one mean free path λ, which isn't calculated. Correlations that make electrons heavier are left out."], "structure": {"cell": {"a": 3.112, "c": 29.419}, "sites": [["Ti", "6c", 0, 0, 0.1233], ["Nb", "6c", 0, 0, 0.3772], ["C", "6c", 0, 0, 0.247]], "relaxed_in": "r²SCAN", "starting_structure": "a calculated one from the Alexandria database"}, "values": {"plasma_frequency_eV": 3.46, "rms_fermi_velocity_1e5_m_per_s": 3.5, "resistivity_times_mean_free_path_1e-16_ohm_m2": 15.2, "lowest_plasma_frequency_eV": 2.86, "highest_plasma_frequency_eV": 3.73, "resistivity_times_mean_free_path_along_best_axis_1e-16_ohm_m2": 13.2, "resistivity_times_mean_free_path_along_worst_axis_1e-16_ohm_m2": 21.5}, "ground_state": {"method": "r²SCAN", "program": "dft", "energy_above_hull_meV_per_atom": 70, "magnetic_order": "none"}, "notes_on_the_results": {"notes": ["The plasma frequency is 3.73 eV in the ab plane and 2.86 along c, with a root mean square of 3.46. On their own k-mesh, these sums have 0.52 states per eV and atom at the Fermi level.", "The resistivity times λ is 13.2 × 10⁻¹⁶ Ω m² in the ab plane and 21.5 along c, with a harmonic mean of 15.2."]}, "run_times": {"this_property": ["r²SCAN single point with band energies, 4 runs (6 atoms, 675 k-points): from 11 s (bands at 111 k-points) to 18 s (bands at 320 k-points) on 4 vCPUs (AMD EPYC), summing to 61 s.", "r²SCAN single point with band energies (6 atoms, 675 k-points, bands at 765 k-points): 8 s on 16 vCPUs (AMD EPYC).", "BoltzTraP2, band interpolation and Boltzmann transport, 3 runs (6 atoms, 6 bands): from 4 s (111 irreducible k-points) to 7 s (765 irreducible k-points) on 4 vCPUs (AMD EPYC), summing to 15 s.", "Together these used 7.2 vCPU-minutes."]}}